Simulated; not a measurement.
{"formula": "CaCu4Ge2", "space_group": "R-3m", "property": "plasma frequency and Fermi velocity", "method": {"name": "r²SCAN", "program": "The DFT code and BoltzTraP2 26.3.1", "known_error": "In our tests on 28 metals, its plasma frequencies missed the measured ones by 13% in the median and were mostly too high, most of all in the magnets Fe and FeSn, at 1.7 and 2.6 times the measured."}, "notes": ["BoltzTraP2 interpolated the bands from 564 irreducible k-points. The sums over the Fermi surface are at 300 K, without spin–orbit coupling. The plasma frequency is Drude's, unscreened. All electrons are taken to have one mean free path λ, which isn't calculated. Correlations that make electrons heavier are left out."], "structure": {"cell": {"a": 4.076, "c": 23.342}, "sites": [["Ca", "3a", 0, 0, 0], ["Cu", "6c", 0, 0, 0.143], ["Cu", "6c", 0, 0, 0.4441], ["Ge", "6c", 0, 0, 0.2491]], "relaxed_in": "r²SCAN", "starting_structure": "a calculated one from the Alexandria database"}, "values": {"plasma_frequency_eV": 5.33, "rms_fermi_velocity_1e5_m_per_s": 7.97, "resistivity_times_mean_free_path_1e-16_ohm_m2": 14.0, "lowest_plasma_frequency_eV": 2.43, "highest_plasma_frequency_eV": 6.3, "resistivity_times_mean_free_path_along_best_axis_1e-16_ohm_m2": 10.2, "resistivity_times_mean_free_path_along_worst_axis_1e-16_ohm_m2": 58.6}, "ground_state": {"method": "r²SCAN", "program": "dft", "energy_above_hull_meV_per_atom": 52, "magnetic_order": "none"}, "notes_on_the_results": {"notes": ["The plasma frequency is 6.30 eV in the ab plane and 2.43 along c, with a root mean square of 5.33. On their own k-mesh, these sums have 0.27 states per eV and atom at the Fermi level.", "The resistivity times λ is 10.2 × 10⁻¹⁶ Ω m² in the ab plane and 58.6 along c, with a harmonic mean of 14.0."]}, "run_times": {"this_property": ["r²SCAN single point with band energies, 2 runs (7 atoms, 400 k-points): 14 s (bands at 80 k-points) and 19 s (bands at 213 k-points) on 4 vCPUs (AMD EPYC).", "r²SCAN single point with band energies, 3 runs (7 atoms, 400 k-points): from 11 s to 14 s (both of those: bands at 320 k-points) on 16 vCPUs (AMD EPYC), summing to 37 s.", "BoltzTraP2, band interpolation and Boltzmann transport, 3 runs (7 atoms, 6 bands): from 10 s (80 irreducible k-points) to 10 s (564 irreducible k-points) on 4 vCPUs (AMD EPYC), summing to 30 s.", "Together these used 14 vCPU-minutes."]}}